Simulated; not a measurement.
{"formula": "Ba4RhPt", "space_group": "C2/c", "property": "relaxed structure and formation energy", "method": {"name": "r²SCAN+rVV10", "program": "dft", "known_error": "On layered crystals in our tests, it missed measured formation enthalpies by 0.08 eV per atom and volumes by 1.9% on average. Its competing phases and elements may have used any of our builds. Put on one zero, their energies agreed within 0.13 meV per atom in nine of ten, but about one magnetic run in fifty ended in another state."}, "notes": ["In our tests the cohesive energies of 22 transition metals missed by 0.4 eV per atom on average, and a compound carries its elements' errors in proportion.", "The states at the Fermi level are averaged over about 0.1 eV.", "A label such as Ba1 counts that element's sites, in the structure's order.", "The formation energy is relative to bcc Ba, fcc Rh and fcc Pt."], "caution": "Some of these results are doubtful; see the notes after them.", "values": {"formation_energy_eV_per_atom": -0.399, "energy_above_hull_meV_per_atom": 30, "cohesive_energy_eV_per_atom": 3.87, "band_gap_eV": 0.0, "states_at_fermi_level_per_eV_per_atom": 0.48, "unenhanced_sommerfeld_coefficient_mJ_per_K2_per_mol_of_atoms": 1.13, "density_g_per_cm3": 5.63, "volume_Å3_per_atom": 41.66, "magnetic_order": "antiferromagnetic", "kind_of_order_is_decided_in_this_method": true, "net_moment_μB_per_formula_unit": 0.0, "dimensions_of_bonding": 2, "is_polar": false, "nearest_neighbours_Å": {"Ba–Rh": 2.8, "Ba–Pt": 3.05}, "neighbours": {"Ba1": "1 Rh at 2.80 Å and 1 Pt at 3.05 Å (Rh–Ba–Pt 102°)", "Ba2": "2 Rh at 3.15 and 3.30 Å and 2 Pt at 3.16 and 3.18 Å", "Rh": "6 Ba (2 at 2.80, 2 at 3.15 and 2 at 3.30 Å, the nearest two 103° apart) [octahedron, uneven bonds, angles 81 to 103°]", "Pt": "6 Ba (2 at 3.05, 2 at 3.16 and 2 at 3.18 Å) [octahedron, angles 84 to 100°]"}, "lowest_mixture_of_other_formulas": [{"formula": "Ba2Pt", "space_group": "R-3m", "share_of_atoms": 0.5, "formation_energy_eV_per_atom": -0.668, "structure_is_from": "Alexandria"}, {"formula": "Ba3Rh", "space_group": "C2/m", "share_of_atoms": 0.381, "formation_energy_eV_per_atom": -0.191, "structure_is_by_analogy": true}, {"formula": "Ba2Rh3", "space_group": "Cmce", "share_of_atoms": 0.119, "formation_energy_eV_per_atom": -0.186, "structure_is_from": "OQMD"}], "energy_above_that_mixture_meV_per_atom": 30}, "structure": {"cell": {"a": 9.064, "b": 17.669, "c": 7.711, "beta": 125.94}, "sites": [["Ba", "8f", 0.2418, 0.184, 0.2496], ["Ba", "8f", 0.2475, 0.0506, 0.7455], ["Rh", "4e", 0, 0.0855, 0.25], ["Pt", "4e", 0, 0.5735, 0.25]], "relaxed_in": "r²SCAN+rVV10", "before_relaxation": {"source": "a calculated one from the Alexandria database", "space_group": "C2/c", "cell": {"a": 9.224, "b": 18.132, "c": 7.852, "beta": 125.95}, "sites": [["Ba", "8f", 0.244, 0.1826, 0.2501], ["Ba", "8f", 0.2471, 0.0503, 0.746], ["Rh", "4e", 0, 0.0793, 0.25], ["Pt", "4e", 0, 0.5731, 0.25]]}}, "notes_on_the_results": {"notes": ["DFT reaches this structure both by itself and after a learned potential has taken the relaxation's first steps. No distortion of lower symmetry was looked for, except any that an order of spins or orbitals brings, so the crystal may be unstable against one.", "The hull is built from a list of measured and predicted phases of these elements, in the same method. Most of those were relaxed by a learned potential and then loosely by DFT, which in a few left the potential's cell as it was. Unlike the crystal, the competing phases and elements weren't searched for opposed orders of spins that no one atom holds, which could lower some of them.", "The strongest bonds, judged by their lengths, form layers, and the shortest contact between those is Ba–Ba at 4.44 Å.", "Another structure of this formula, one from Alexandria in space group P2_1/c, lies 7 meV per atom below the crystal. That structure has a formation energy of −0.406 eV per atom and 41.2 Å³ per atom, and is listed with 12 atoms in its primitive cell. On its own mesh of k-points, that structure's gap is zero in r²SCAN+rVV10.", "Each spin is spread over several atoms or lies between them. The spin density's absolute value adds up to 0.92 μB per formula unit, and the moments within atomic spheres, without their signs, to 0.06. The state that counts as parallel spins has a net moment of 0.62 μB per formula unit. DFT often gives a metal weak moments that the real one lacks, so this one's may not be real.", "Its bands and formation energy have no values with spin–orbit coupling, since the run with it ended with other moments than the run without, which may or may not be the coupling's doing. Those runs have no gap, with the coupling or without it.", "The Ba–Ba contact of 4.44 Å isn't counted as a bond, but is at most 5% longer than the bonds in Ba metal, so the crystal's bonding may well be three-dimensional after all.", "Another opposed order of its spins, which wasn't relaxed, may lie as low, and would have somewhat different moments and bands."]}, "run_times": {"relaxation_and_ground_state": ["The learned potential PET-MAD, first guess at the structure, which DFT may not use (12 atoms): 15 s on 4 vCPUs (Intel Xeon).", "r²SCAN+rVV10 single point, 3 runs (12 atoms): from 23 s (3×3×3 k-mesh, spin-polarised) to 55 s (16 k-points, spin-polarised) on 4 vCPUs (Intel Xeon), summing to 1.7 min.", "r²SCAN+rVV10 single point, 7 runs (spin-polarised, light settings): from 17 s (12 atoms, 60 k-points) to 1.9 min (24 atoms, 30 k-points) on 16 vCPUs (Intel Xeon), summing to 5.9 min.", "r²SCAN+rVV10 relaxation, 5 runs (12 atoms): from 18 s (36 k-points, 5 steps) to 2.2 min (72 k-points, spin-polarised, 8 steps) on 16 vCPUs (Intel Xeon), summing to 4.5 min.", "r²SCAN+rVV10 single point, 21 runs (spin-polarised): from 28 s (12 atoms, 36 k-points, light settings) to 11 min (24 atoms, 24 k-points, light settings) on 4 vCPUs (Intel Xeon), summing to 56 min.", "r²SCAN+rVV10 single point, 5 runs (spin-polarised): from 75 s (24 atoms, 96 k-points) to 39 min (12 atoms, 432 k-points) on 16 vCPUs (Intel Xeon), summing to 50 min.", "r²SCAN+rVV10 relaxation (12 atoms, 189 k-points, spin-polarised, 4 steps): 4.3 min on 16 vCPUs (Intel Xeon).", "r²SCAN+rVV10 single point with band energies (12 atoms, 189 k-points, bands at 148 k-points, spin-polarised): 6.1 min on 16 vCPUs (Intel Xeon).", "r²SCAN+rVV10 single point with density of states (12 atoms, 40 k-points, 320-point k-mesh for the density of states, spin-polarised): 59 s on 16 vCPUs (Intel Xeon).", "r²SCAN+rVV10+SOC single point with density of states (12 atoms, 40 k-points, 320-point k-mesh for the density of states): 29 min on 16 vCPUs (Intel Xeon).", "Together these used 31 vCPU-hours."]}}